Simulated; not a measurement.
{"formula": "Gd2Re2Si2B", "space_group": "C2/m", "property": "orbital make-up of the electronic states", "method": {"name": "r²SCAN, with Löwdin's projections of the states", "program": "our DFT code", "known_error": "In our tests on 61 crystals, our DFT code and VASP agreed within 0.05 eV on a centre and 1 point on a share nine times in ten, but another choice of orbitals often changes a share by 10 to 60% of itself, and typically moves a centre by 0.1 eV, or by 0.3 for an early metal's d and 0.7 for a metal's p."}, "notes": ["Our DFT code projects the states on free atoms' orbitals, made orthogonal by Löwdin's method, and our own script averages over energy, so counts and shares are approximate.", "A shell's centre is the mean energy of the middle 80% of its filled states, over all its element's atoms, and its marks are the means around their 10% and 90% points. Its count includes its share of the bonds, so a formally empty shell has one too.", "r²SCAN puts Gd's filled 4f states about 3 eV too high, and its empty ones too low.", "Energies are from the Fermi level, and states are counted down to −12 eV, or −17 for Gd 5d, Si 3p and B 2p. A shell may have gaps between its marks, so its centre is a mean and needn't be a level. Weight in a distant band can pull a mark far out, and the centre too.", "Densities of states are of both spins, and are converged to about 5%, except beside narrow peaks and in dips. Those at the Fermi level are averaged over about 0.1 eV, so beside a steep edge they take in its tail.", "The rest of the states lies in shells that aren't named, such as most elements' outer s, or in no orbital, as between the atoms. Most metals' empty p shells aren't projected on, so their neighbours' counts and shares take in part of that weight.", "The d shell of Gd is wide enough to take in part of the neighbours' states, so its weight in the filled states and at the Fermi level can be too high.", "These states are calculated without spin–orbit coupling, which would split Gd 4f and Re 5d.", "The remaining notes are on the crystal's structure and ground state.", "r²SCAN can choose the wrong magnetic order in a metal."], "caution": "The crystal's structure or ground state is in some doubt; see the notes after the results.", "values": {"filled_shells": {"Gd 5d": {"electrons_per_atom": 2.1, "centre_eV": -2.8, "lower_mark_eV": -7.6, "upper_mark_eV": -0.6}, "Gd 4f": {"electrons_per_atom": 7.0, "centre_eV": -5.08, "lower_mark_eV": -5.2, "upper_mark_eV": -5.0}, "Re 5d": {"electrons_per_atom": 6.0, "centre_eV": -2.97, "lower_mark_eV": -5.7, "upper_mark_eV": -0.8}, "Si 3p": {"electrons_per_atom": 2.9, "centre_eV": -3.51, "lower_mark_eV": -6.3, "upper_mark_eV": -1.4}, "B 2p": {"electrons_per_atom": 2.4, "centre_eV": -2.79, "lower_mark_eV": -4.8, "upper_mark_eV": -1.2}}, "states_at_the_fermi_level_per_eV_per_atom": 0.49, "mean_states_per_eV_per_atom_in_ranges_from_the_fermi_level": {"−1.5 to 0 eV": 0.5, "−0.3 to 0 eV": 0.37, "0 to 0.3 eV": 0.49, "0 to 1.5 eV": 0.55}, "shares_at_the_fermi_level_percent": {"Re 5d": 49, "Gd 5d": 30, "Si 3p": 9, "B 2p": 4, "Gd 4f": 2, "the rest": 7}, "states_at_the_fermi_level_per_eV_per_atom_of_its_element": {"Gd 5d": 0.51, "Gd 4f": 0.035, "Re 5d": 0.83, "Si 3p": 0.15, "B 2p": 0.15}}, "structure": {"cell": {"a": 10.847, "b": 4.056, "c": 6.993, "beta": 126.25}, "sites": [["Gd", "4i", 0.4227, 0, 0.6934], ["Re", "4i", 0.216, 0, 0.088], ["Si", "4i", 0.1386, 0, 0.6777], ["B", "2a", 0, 0, 0]], "relaxed_in": "r²SCAN", "starting_structure": "a calculated one, made by putting other elements into a structure from the Materials Project or the Crystallography Open Database and relaxing it with the learned potential PET-OMat"}, "ground_state": {"method": "r²SCAN", "program": "our DFT code", "energy_above_hull_meV_per_atom": 9, "magnetic_order": "ferromagnetic", "kind_of_order_is_decided_in_this_method": false}, "notes_on_the_results": {"notes": ["Within 1.5 eV of the Fermi level the density of states, per eV and atom and averaged over about 0.1 eV, is highest (0.73) at the lower end of that range. Within 1.5 eV of the Fermi level it is lowest (0.24) at −0.35 eV.", "The remaining notes are on the crystal's structure and ground state.", "The magnetic order is undecided, since the lowest states are too close to rank with confidence."]}, "run_times": {"this_property": ["Our DFT code, r²SCAN single point with density of states (7 atoms, 10×10×10 k-mesh, 19×19×19 k-mesh for the density of states, spin-polarised): 3.1 min on 16 vCPUs (Intel Xeon)."]}}